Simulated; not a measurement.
{"formula": "SrZnF4", "space_group": "I4_1/a", "property": "Bader charges", "method": {"name": "r²SCAN, with Bader's analysis of the density", "program": "our DFT code", "known_error": "In our tests on over 100 crystals, our DFT code's and VASP's mean charges of an element differed by 0.01 e in the median, and by about 0.3 e at most, in perchlorates, where our DFT code's match a calculation with all the electrons."}, "notes": ["A Bader charge is not an oxidation state: in a salt it's usually smaller, and in an alloy it also counts how the atoms share the space.", "Our own script averages the atoms' charges, and gives any maximum of the density on a bond between two like atoms of a non-metal or metalloid to those atoms.", "The remaining notes are on the crystal's structure and ground state.", "The gap of a halide in r²SCAN is typically 25 to 35% too narrow, by our tests."], "values": {"mean_charges_e": {"Sr": 1.73, "Zn": 1.49, "F": -0.81}, "mean_basin_volumes_Å3": {"Sr": 15.9, "Zn": 10.2, "F": 15.0}}, "structure": {"origin_choice": 2, "cell": {"a": 5.444, "c": 11.636}, "sites": [["Sr", "4a", 0, 0.25, 0.125], ["Zn", "4b", 0, 0.25, 0.625], ["F", "16f", 0.1643, -0.0033, 0.7103]], "relaxed_in": "r²SCAN", "starting_structure": "a measured one from the Crystallography Open Database"}, "ground_state": {"method": "r²SCAN", "program": "our DFT code", "energy_above_hull_meV_per_atom": 17, "magnetic_order": "none"}, "run_times": {"this_property": ["Our DFT code, r²SCAN single point with Bader charges (12 atoms, 245 k-points): 10 s on 4 vCPUs (AMD EPYC)."]}}